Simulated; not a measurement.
{"formula": "Y2Te3", "space_group": "R-3m", "property": "point defect", "of": {"defect": "F on Te's site", "site": ["Te", "6c", 0, 0, 0.2196]}, "method": {"name": "HSE06 supercell at one k-point, with the atoms held where r²SCAN+rVV10 left them after a search in PBEsol, and corrected for its size", "program": "VASP 6.6.1, with our DFT code for the band gap and the permittivities, and pydefect 0.10.1 for the correction"}, "notes": ["Charges from +1 to −1 were calculated, in a supercell of 50 atoms whose images lie 11.5 Å apart. There, at one mean-value k-point, away from Γ, VASP relaxed eleven defect structures with PBEsol, and then, with r²SCAN+rVV10, the best at each charge that the defect held. A relaxation stops, often at its first step in the second functional, once it is predicted to gain under 4 meV more in the first or 8 meV in the second, and that gain is counted. One that runs out of steps may have up to 50 meV left. The size correction (after Kumagai and Oba) uses a static permittivity of 7.7 to 17.2 by axis. Of two sites it is on the one that is lowest at a charge of +1, by 2.27 eV in PBEsol. Its other charges were started only there, and on another site its levels may differ.", "Only the nearest neighbours are listed, so longer bonds may be left out.", "A shallow level's depth isn't the hybrid's own, since the model takes its mass and permittivity from the study in r²SCAN.", "The remaining notes are on the crystal's structure and ground state.", "The gap in r²SCAN+rVV10 is typically 20 to 30% too narrow, by our tests.", "With spin–orbit coupling a gap in r²SCAN+rVV10 is usually too narrow, so it needn't be nearer the real one than the gap without."], "caution": "Some of these results are doubtful; see the notes after them.", "structure": {"cell": {"a": 4.365, "c": 31.413}, "sites": [["Y", "6c", 0, 0, 0.3969], ["Te", "3a", 0, 0, 0], ["Te", "6c", 0, 0, 0.2196]], "relaxed_in": "r²SCAN+rVV10", "starting_structure": "a calculated one from the Alexandria database"}, "values": {"host_band_gap_eV": 1.51, "stable_charges": [1, 0], "further_charges_may_be_stable": true, "transition_levels": [{"charges": "+1/0", "above_valence_band_eV": 1.47, "below_conduction_band_eV": 0.04, "kind": "shallow donor"}]}, "ground_state": {"method": "r²SCAN+rVV10", "program": "our DFT code", "energy_above_hull_meV_per_atom": 74, "magnetic_order": "none"}, "notes_on_the_results": {"notes": ["VASP then ran HSE06 on two of the defect's structures and on the perfect cell, with the atoms held. Those are the states that were stable in r²SCAN or might become so, and the hybrid hasn't tested any other charge. The valence-band top is the perfect cell's highest level, moved by r²SCAN's step from its k-point to the true top, and the gap of 1.5 eV is HSE06's by our DFT code. These values leave out spin–orbit coupling, which narrows the ground state's gap by 0.21 eV.", "As the Fermi level rises through the gap, the defect's charge goes from +1 to 0. (+1/0) is shallow: no deeper state of its electron was found, and a hydrogen-like model with a calculated band mass of 0.46 free-electron masses binds it by roughly 0.036 eV. No negative state was found to be stable in the gap.", "Counting from the valence-band top, the study from r²SCAN+rVV10's energies, in the same gap, has (+1/0) shallow, about 0.036 eV from the conduction-band bottom by a hydrogen-like model.", "At a charge of +1, it has 3 Y at 2.43 Å, where Te had 3 Y at 2.97 Å, and lies 1.2 Å off the site.", "In HSE06 some of the charge is in a band at a charge of 0, so that state is left out.", "At a charge of −1 the extra electrons spread widely from each of the search's usual starting structures that settled in PBEsol, whose conduction band lies too low. So four distorted starting structures were relaxed again at a k-point where that band lies 0.17 eV higher. None gave a settled structure with those electrons localised in the gap. A DX centre isn't ruled out.", "These further numbers aren't settled. A state at a charge of 0 isn't counted, since some of the charge is in a band. If it is counted, then by HSE06's own states, at +1 and 0, (+1/0) lies 0.02 eV inside the conduction band. The energy of so spread an electron depends on the cell. At its one k-point, the perfect crystal's lowest empty level lies 0.26 eV above the conduction-band bottom, and the electron gains up to 0.08 eV by exchange with itself.", "The remaining notes are on the crystal's structure and ground state.", "The crystal lies 74 meV per atom above another structure of this formula, one from the Materials Project in space group Fddd."], "on_the_method": {"known_error": "Twenty donors' levels were 0.13 eV from measured ones on average, but the eight deeper than 0.1 eV were 0.3 off and the worst 1.2."}}, "run_times": {"this_property": ["Our DFT code, r²SCAN single point, 2 runs (5 atoms): 5 s (64 k-points) and 9 s (338 k-points) on 4 vCPUs (Intel Xeon).", "Our DFT code, r²SCAN single point with band energies, 4 runs (5 atoms): from 7 s (64 k-points, bands at 19 k-points) to 9 s (64 k-points, bands at 49 k-points) on 4 vCPUs (Intel Xeon), summing to 31 s.", "Our DFT code, HSE06 single point with band energies (5 atoms, 100 k-points, bands at 4 k-points): 80 s on 16 vCPUs (Intel Xeon).", "Our DFT code, r²SCAN DFPT Γ-point phonons, permittivity and Born charges with their ground state (5 atoms, 100 k-points, 500-point k-mesh for the density and further k-points of its own for the field's response): 71 s on 16 vCPUs (Intel Xeon).", "pydefect, finite-size charge corrections, 11 runs: 1 to 4 s each on 4 vCPUs (AMD EPYC), summing to 28 s.", "Its runs, timed or not, include those on the perfect crystal, and the semilocal search for the defect's structures."]}}